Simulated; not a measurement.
{"formula": "Sr2Pt3Al9", "space_group": "Cmcm", "property": "optical response and colour of a metal", "method": {"name": "r²SCAN", "program": "dft", "known_error": "In our tests on 21 metals, its reflectance near 633 nm missed the measured one by 4 percentage points in the median, but by 19 to 28 in copper, TiN and AuAl₂, and in an earlier test by 38 in VN."}, "notes": ["The spectrum is that of independent particles, without local fields or spin–orbit coupling. The free electrons' damping isn't calculated, but taken as 0.1 eV. The transitions between bands are smeared by 0.1 eV, and their lifetimes, which would smooth peaks and dips, are left out.", "A reflectance is a flat surface's at normal incidence, and the colour is that of its mirror reflection in daylight. They and ε are means over polarisations. The film is free-standing and has that mean ε, and the sunlight is AM1.5G. The sphere is far smaller than the wavelength, and a value for a range is a mean over photon energy.", "The lowest plasmon is taken as the first energy at which ε₁ rises through zero with an ε₂ under 2, or under 5 if that zero is sharp. The strongest peak of energy loss can lie far higher. Over 8 eV ε₁ often grazes zero, so the plasmon can be many eV wide, and another zero could have counted. Its energy hasn't been tested against measurement."], "structure": {"cell": {"a": 13.245, "b": 7.725, "c": 9.669}, "sites": [["Sr", "8g", 0.163, 0.1669, 0.25], ["Pt", "4a", 0, 0, 0], ["Pt", "8e", 0.3297, 0, 0], ["Al", "4c", 0, 0.8654, 0.25], ["Al", "8f", 0, 0.3353, 0.0491], ["Al", "8g", 0.1006, 0.5588, 0.25], ["Al", "16h", 0.1655, 0.1693, 0.5729]], "relaxed_in": "r²SCAN", "starting_structure": "a guess, made by putting other elements into another crystal's structure, and relaxing or resizing it with learned potentials"}, "values": {"unscreened_plasma_energy_of_free_electrons_eV": 3.04, "least_unscreened_plasma_energy_over_polarisations_eV": 2.09, "polarisation_of_plasmon_and_onset": "along a", "lowest_plasmon_eV": 15.63, "interband_onset_eV": null, "reflectance_percent": {"450 nm": 54, "550 nm": 54, "633 nm": 52, "650 nm": 52}, "permittivity_at_633_nm": {"ε1": 20, "ε2": 24}, "interband_ε2": {"0.5 eV": 25, "0.75 eV": 18, "1 eV": 6.6, "1.25 eV": 5.7, "1.5 eV": 13, "2 eV": 24, "3 eV": 22, "5 eV": 6.9}, "colour_CIELAB": {"L*": 78, "a*": -2, "b*": -1, "C*": 2}, "sunlight_absorbed_by_an_opaque_piece_percent": 50, "daylight_through_a_10_nm_film_percent": 15, "width_of_hyperbolic_range_eV": 0.0, "absorption_of_a_small_sphere_in_water_um2_per_um3": {"400 to 700 nm": 8.5, "700 to 1350 nm": 3.6}, "mean_interband_ε2_from_800_to_2500_nm": 12}, "ground_state": {"method": "r²SCAN", "program": "dft", "energy_above_hull_meV_per_atom": 9, "magnetic_order": "none"}, "notes_on_the_results": {"notes": ["The free electrons' plasma energy is 3.04 eV (3.5 along a, 3.3 along b and 2.1 along c). The plasmon is given for light polarised along a, where the crystal conducts best. That polarisation's ε₁ first rises through zero at 1.07 eV, but with an ε₂ of 7.0 that is too damped to count as a plasmon. The lowest zero that is sharp, or has little loss, is the plasmon at 15.63 eV.", "Up to 8 eV, the mean ε₂ of the transitions between bands has a local peak of 28 at 2.4 eV. For light polarised along a, the ε₂ of the transitions between bands is already over 1 at 0.3 eV, the lowest energy that is looked at, so no onset is given. A clear window, in which it stays under 1 just above the plasmon, is looked for only where the plasmon lies under 5 eV.", "At 633 nm, depending on the polarisation, it reflects 51% along a, 50% along b and 55% along c, a contrast of 5 points.", "Between 0.5 and 5 eV, a small sphere of it in water absorbs with its most prominent peak at 1.02 eV, where its cross-section for each volume is 7.7 μm² per μm³ and ε is −3.0 + 9.3i for the polarisation that absorbs most. By 5 eV that cross-section has risen further, to 76. The sphere's plasmon needs ε₁ near −3.5 and a small ε₂.", "From 2.64 eV to 3.49 eV, ε₁ is negative for one polarisation and positive for another, and that is the widest of several such stretches. But to count as hyperbolic it has to be larger in size than ε₂ in both, and no such range is 0.05 eV wide. Within that stretch it comes nearest at 3.08 eV, where ε is 2.2 + 20i along a, 1.4 + 23i along b and −2.6 + 23i along c."]}, "run_times": {"this_property": ["r²SCAN single point with independent-particle optics (28 atoms, 144 k-points, 72-point k-mesh for the optics, 297 bands, k·p interpolation between the k-points): 2.6 min on 16 vCPUs (Intel Xeon)."]}}